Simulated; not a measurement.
{"formula": "Sc6SiSe2S3", "space_group": "C2/m", "property": "orbital make-up of the electronic states", "method": {"name": "r²SCAN, with Löwdin's projections of the states", "program": "our DFT code", "known_error": "In our tests on 61 crystals, our DFT code and VASP agreed within 0.05 eV on a centre and 1 point on a share nine times in ten, but another choice of orbitals often changes a share by 10 to 60% of itself, and typically moves a centre by 0.1 eV, or by 0.3 for an early metal's d and 0.7 for a metal's p."}, "notes": ["Our DFT code projects the states on free atoms' orbitals, made orthogonal by Löwdin's method, and our own script averages over energy, so counts and shares are approximate.", "A shell's centre is the mean energy of the middle 80% of its filled states, over all its element's atoms, and its marks are the means around their 10% and 90% points. Its count includes its share of the bonds, so a formally empty shell has one too.", "Energies are from the Fermi level, and states are counted down to −17 eV. A shell may have gaps between its marks, so its centre is a mean and needn't be a level. Weight in a distant band can pull a mark far out, and the centre too.", "Densities of states are of both spins, and are converged to about 5%, except beside narrow peaks and in dips. Those at the Fermi level are averaged over about 0.1 eV, so beside a steep edge they take in its tail.", "The rest of the states lies in shells that aren't named, such as most elements' outer s, or in no orbital, as between the atoms. Most metals' empty p shells aren't projected on, so their neighbours' counts and shares take in part of that weight.", "The d shell of Sc is wide enough to take in part of the neighbours' states, so its weight in the filled states and at the Fermi level can be too high.", "These states are calculated without spin–orbit coupling, which would split Se 4p."], "values": {"filled_shells": {"Sc 3d": {"electrons_per_atom": 1.9, "centre_eV": -3.3, "lower_mark_eV": null, "upper_mark_eV": -0.3}, "Si 3p": {"electrons_per_atom": 3.4, "centre_eV": -2.37, "lower_mark_eV": -4.9, "upper_mark_eV": -1.9}, "Se 4p": {"electrons_per_atom": 4.8, "centre_eV": -4.86, "lower_mark_eV": -6.4, "upper_mark_eV": -3.7}, "S 3p": {"electrons_per_atom": 4.8, "centre_eV": -5.49, "lower_mark_eV": -6.7, "upper_mark_eV": -4.3}}, "states_at_the_fermi_level_per_eV_per_atom": 0.43, "mean_states_per_eV_per_atom_in_ranges_from_the_fermi_level": {"−1.5 to 0 eV": 0.22, "−0.3 to 0 eV": 0.41, "0 to 0.3 eV": 0.42, "0 to 1.5 eV": 0.84}, "shares_at_the_fermi_level_percent": {"Sc 3d": 86, "S 3p": 3, "Se 4p": 3, "Si 3p": 2, "the rest": 7}, "states_at_the_fermi_level_per_eV_per_atom_of_its_element": {"Sc 3d": 0.74, "Si 3p": 0.08, "Se 4p": 0.067, "S 3p": 0.045}}, "structure": {"cell": {"a": 6.551, "b": 11.356, "c": 6.531, "beta": 109.51}, "sites": [["Sc", "4i", 0.2315, 0, 0.7421], ["Sc", "8j", 0.2449, 0.1583, 0.2595], ["Si", "2a", 0, 0, 0], ["Se", "4g", 0, 0.3334, 0], ["S", "2d", 0, 0.5, 0.5], ["S", "4h", 0, 0.1707, 0.5]], "relaxed_in": "r²SCAN", "starting_structure": "a calculated one from the Alexandria database"}, "ground_state": {"method": "r²SCAN", "program": "our DFT code", "energy_above_hull_meV_per_atom": 21, "magnetic_order": "none"}, "notes_on_the_results": {"notes": ["Part of Sc 3d lies far down, among the s bands, which pull its lower mark down to −8.8 eV, so that isn't given as a value.", "Within 1.5 eV of the Fermi level the density of states, per eV and atom and averaged over about 0.1 eV, is highest (1.50) at the upper end of that range. Within 1.5 eV of the Fermi level it is lowest (0.051) at the lower end of that range."]}, "run_times": {"this_property": ["Our DFT code, r²SCAN single point with density of states (12 atoms, 294 k-points, 1,584-point k-mesh for the density of states): 42 s on 16 vCPUs (AMD EPYC)."]}}